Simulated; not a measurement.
{"formula": "Pb3Ho2Sn3S12", "space_group": "Pmc2_1", "property": "orbital make-up of the electronic states", "method": {"name": "r²SCAN, with Löwdin's projections of the states", "program": "our DFT code", "known_error": "In our tests on 61 crystals, our DFT code and VASP agreed within 0.05 eV on a centre and 1 point on a share nine times in ten, but another choice of orbitals often changes a share by 10 to 60% of itself, and typically moves a centre by 0.1 eV, or by 0.3 for an early metal's d and 0.7 for a metal's p."}, "notes": ["Our DFT code projects the states on free atoms' orbitals, made orthogonal by Löwdin's method, and our own script averages over energy, so counts and shares are approximate.", "A shell's centre is the mean energy of the middle 80% of its filled states, over all its element's atoms, and its marks are the means around their 10% and 90% points. Its count includes its share of the bonds, so a formally empty shell has one too.", "Energies are from the valence-band top, and states are counted down to −17 eV. A shell may have gaps between its marks, so its centre is a mean and needn't be a level. Weight in a distant band can pull a mark far out, and the centre too.", "The shares of the highest filled and the lowest empty state are means over any states that are degenerate with them. Those within 0.3 eV can differ, since a flatter band nearby can outweigh that state.", "The rest of the states lies in shells that aren't named, such as most elements' outer s, or in no orbital, as between the atoms. Most metals' empty p shells aren't projected on, so their neighbours' counts and shares take in part of that weight.", "The d shell of Ho is wide enough to take in part of the neighbours' states, so its weight in the filled states can be too high.", "These states are calculated without spin–orbit coupling, which would split Pb 6p and Sn 5p.", "The remaining notes are on the crystal's structure and ground state.", "Ho is calculated as trivalent, with its 4f electrons held in the core, so their moment and levels are left out. Its PAW file is pslibrary's, regenerated with an added f projector that was set by agreement with VASP.", "The ground state's values with spin–orbit coupling are our DFT code's without it, plus the changes that VASP finds in r²SCAN, since our DFT code can't add it with our PAW files that hold 4f electrons in the core."], "caution": "The crystal's structure or ground state is in some doubt; see the notes after the results.", "structure": {"cell": {"a": 3.909, "b": 20.335, "c": 11.601}, "sites": [["Pb", "2a", 0, 0.0839, 0], ["Pb", "2a", 0, 0.2621, 0.1929], ["Pb", "2a", 0, 0.378, 0.5593], ["Ho", "2a", 0, 0.1069, 0.6182], ["Ho", "2a", 0, 0.4117, 0.933], ["Sn", "2b", 0.5, 0.0899, 0.3117], ["Sn", "2b", 0.5, 0.2495, 0.792], ["Sn", "2b", 0.5, 0.4294, 0.2814], ["S", "2a", 0, 0.0184, 0.2286], ["S", "2a", 0, 0.1597, 0.393], ["S", "2a", 0, 0.2434, 0.6406], ["S", "2a", 0, 0.2612, 0.936], ["S", "2a", 0, 0.4961, 0.2277], ["S", "2b", 0.5, 0.033, 0.5057], ["S", "2b", 0.5, 0.1252, 0.783], ["S", "2b", 0.5, 0.1585, 0.1302], ["S", "2b", 0.5, 0.3255, 0.3868], ["S", "2b", 0.5, 0.3634, 0.0938], ["S", "2b", 0.5, 0.3726, 0.7713], ["S", "2b", 0.5, 0.4915, 0.4709]], "relaxed_in": "r²SCAN", "starting_structure": "a calculated one from the Materials Project"}, "values": {"filled_shells": {"Pb 6s": {"electrons_per_atom": 2.0, "centre_eV": -6.77, "lower_mark_eV": -8.7, "upper_mark_eV": -1.3}, "Pb 6p": {"electrons_per_atom": 1.4, "centre_eV": null, "lower_mark_eV": null, "upper_mark_eV": -1.3}, "Ho 5d": {"electrons_per_atom": 1.8, "centre_eV": null, "lower_mark_eV": null, "upper_mark_eV": -0.9}, "Sn 5s": {"electrons_per_atom": 1.2, "centre_eV": -7.96, "lower_mark_eV": -13.5, "upper_mark_eV": -5.2}, "Sn 5p": {"electrons_per_atom": 2.0, "centre_eV": null, "lower_mark_eV": null, "upper_mark_eV": -2.1}, "S 3p": {"electrons_per_atom": 4.7, "centre_eV": -2.16, "lower_mark_eV": -5.0, "upper_mark_eV": -0.6}}, "shares_within_0.3_eV_of_the_valence_band_top_percent": {"S 3p": 88, "Pb 6s": 6, "Ho 5d": 2, "Pb 6p": 2, "Sn 5p": 1, "the rest": 2}, "shares_within_0.3_eV_of_the_conduction_band_bottom_percent": {"S 3p": 35, "Sn 5s": 30, "Ho 5d": 22, "Sn 5p": 2, "Pb 6p": 1, "the rest": 9}, "shares_of_the_highest_filled_state_percent": {"S 3p": 87, "Pb 6s": 8, "Ho 5d": 1, "Sn 5p": 1, "Sn 5s": 1, "Pb 6p": 1, "the rest": 2}, "shares_of_the_lowest_empty_state_percent": {"Sn 5s": 35, "S 3p": 35, "Ho 5d": 14, "Pb 6p": 2, "Sn 5p": 1, "the rest": 12}}, "ground_state": {"method": "r²SCAN", "program": "our DFT code", "energy_above_hull_meV_per_atom": 8, "magnetic_order_without_4f_moments": "none"}, "notes_on_the_results": {"notes": ["Part of Pb 6p lies far down, among the s bands, which pull its lower mark down to −12.5 eV, and can pull its centre too, which comes out at −4.01 eV, so neither is given as a value.", "Part of Ho 5d lies far down, among the s bands, which pull its lower mark down to −12.0 eV, and can pull its centre too, which comes out at −3.59 eV, so neither is given as a value.", "Part of Sn 5p lies far down, among the s bands, which pull its lower mark down to −12.6 eV, and can pull its centre too, which comes out at −5.96 eV, so neither is given as a value.", "The remaining notes are on the crystal's structure and ground state.", "Spin–orbit coupling narrows the gap in r²SCAN little, if at all. In our tests on such compounds of Pb, Bi or Po, that gap was typically 20 to 30% narrower than HSE06's, which may itself be too wide."]}, "run_times": {"this_property": ["Our DFT code, r²SCAN single point with density of states (40 atoms, 63 k-points, 210-point k-mesh for the density of states): 5.1 min on 16 vCPUs (AMD EPYC)."]}}